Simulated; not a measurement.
{"formula": "Mg6CdZnO8", "space_group": "P4/mmm", "property": "effective masses", "method": {"name": "r²SCAN without spin–orbit coupling or phonons, as the bare bands' conductivity masses, averaged over each edge's carriers at 300 K", "program": "The DFT code and BoltzTraP2 26.3.1", "known_error": "In our tests against HSE06 with spin–orbit coupling, r²SCAN's mean masses were 8% off for the electrons of 12 semiconductors and 13% off for the holes of nine, which were mostly too light."}, "notes": ["A carrier's mass is the harmonic mean over directions.", "The distance to the next band is the least at one k-point, among the states within 0.1 eV of the edge.", "Values are capped at 50 mₑ. A heavier mass is only rough, and the interpolation's noise can make it far too light.", "The calculated cell is nearly 8 copies of a smaller one. That folds the bands, so the next band can be the same one, brought from another wavevector.", "The remaining notes are on the crystal's structure and ground state.", "The gap of an oxide of Zn, Cd, In or tetravalent Sn in r²SCAN is often half the real one."], "values": {"electron_mass_mₑ": 0.3, "electron_masses_by_direction_mₑ": {"in the ab plane": 0.3, "along c": 0.31}, "electron_density_of_states_mass_mₑ": 0.3, "effective_density_of_conduction_states_at_300_K_per_cm3": 4.1e+18, "distance_to_the_next_conduction_band_eV": 3.09, "hole_mass_mₑ": 0.66, "hole_masses_by_direction_mₑ": {"in the ab plane": 0.44, "along c": "over 50"}, "hole_density_of_states_mass_mₑ": 1.7, "effective_density_of_valence_states_at_300_K_per_cm3": 5.5e+19, "distance_to_the_next_valence_band_eV": 0.35}, "structure": {"cell": {"a": 4.32, "c": 8.57}, "sites": [["Mg", "1a", 0, 0, 0], ["Mg", "1b", 0, 0, 0.5], ["Mg", "4i", 0, 0.5, 0.2565], ["Cd", "1c", 0.5, 0.5, 0], ["Zn", "1d", 0.5, 0.5, 0.5], ["O", "2e", 0, 0.5, 0.5], ["O", "2f", 0, 0.5, 0], ["O", "2g", 0, 0, 0.25], ["O", "2h", 0.5, 0.5, 0.2651]], "relaxed_in": "r²SCAN", "starting_structure": "a calculated one from the Materials Project"}, "ground_state": {"method": "r²SCAN", "program": "dft", "energy_above_hull_meV_per_atom": 79, "magnetic_order": "none"}, "notes_on_the_results": {"notes": ["Holes: 0.44 mₑ in the ab plane and over 19000 along c, with a harmonic mean of 0.66. Their density-of-states mass, with all bands and valleys, is 1.68 mₑ. At the edge's own wavevector, the next band lies 0.81 eV lower. Among the states within 0.1 eV of the edge, that vertical distance falls to about 0.35 eV."]}, "run_times": {"this_property": ["r²SCAN single point with band energies, 2 runs (16 atoms, 64 k-points): 7 s (bands at 1 k-point) and 11 s (bands at 50 k-points) on 4 vCPUs (AMD EPYC).", "r²SCAN single point with band energies, 5 runs (16 atoms, 64 k-points): from 6 s (bands at 158 k-points) to 10 s (bands at 320 k-points) on 16 vCPUs (AMD EPYC), summing to 40 s.", "BoltzTraP2, band interpolation and Boltzmann transport (16 atoms, 3 bands, 410 irreducible k-points): 14 s on 4 vCPUs (AMD EPYC).", "Together these used 13 vCPU-minutes."]}}